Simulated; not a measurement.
{"step": "CH3N(CH3)CHCN(CH3)CH3* → CH3N(CH2)CHCN(CH3)CH3* + H*", "face": "Co(0001)", "about": "Part of a network of reactions for the thermal atomic layer deposition of Co on itself. The slab was cut from the crystal at rev-vdW-DF2's lattice (a = 2.478, c = 4.003 Å), and is 6.0 Å thick, with its lowest 50% of atoms held. It's a magnet in rev-vdW-DF2, with up to 1.7 μB on an atom, and the learned potentials that proposed its structures take no spin. In rev-vdW-DF2's tests of this slab with Cl, CO and an adatom, a finer k-mesh than the energies' moved an energy of adsorption by up to 0.02 eV (1.2%), a wider cell (where the site was the same) by 0.01 eV (0.7%), and more held layers by 0.02 eV (0.9%), where the percentages are of those energies' mean size. r²SCAN+rVV10 makes the clean slab a stronger magnet than rev-vdW-DF2 does (1.80 μB an atom against 1.67), and can stand apart on it: counted from CH₄ and H₂, it puts a C atom 0.67 eV higher, against at most 0.13 on the pure metals without spin.", "method": "Plane-wave PAW DFT in our DFT code. rev-vdW-DF2 made the structures and vibrations, from starts that learned potentials proposed, and r²SCAN+rVV10, optB88-vdW and RPBE are single points on those structures. optB88-vdW is close kin to rev-vdW-DF2, so their agreement shows little, and RPBE has no dispersion, so it binds large fragments too weakly. A star marks what is adsorbed. Each fragment is alone in its cell on a clean face, where a film that grows is crowded and rough. Energies are electronic, with no zero-point energy unless they say so. The slab is Co64, with its lowest 32 atoms held, in a cell of 0.85 nm² by 22.5 Å, with a dipole correction. Its k-mesh is 2×2 shifted for structures and 3×3 shifted for energies, which are extrapolated from a Gaussian smearing of 0.2 eV. Each energy had a search for lower electronic states. rev-vdW-DF2's also tested for a magnet, and the other methods have spin only where it found one. Wavenumbers are with the slab held still, so by the reduced mass the stretch of a bond to one of its atoms is too low, by up to about half where that atom is much the lighter. Reactants and products are each at their lowest found, and apart, from runs that aren't among those timed here. Atoms count as bonded within 1.22 times the sum of their covalent radii plus 0.1 Å, and hollows of different stacking aren't told apart.", "search": "The learned potential PET-MAD began 18 scans and 40 guesses with the bonds half made, and refined the lowest, which it also tried at 24 other places. Another learned potential climbed from 32 copies of the lowest tops. DFT tried 2 of the lowest paths, and a lower one may exist. Moves between sites and conformers are taken to be faster than the step. One calculator jumped between all these structures, which is the likely cause of any warning on its trajectory's energy.", "known_errors": ["Against 15 barriers of small molecules on Ru, Rh, Ir and NiAl, derived from measurements (three are those of functionals that match molecular beams, one of them RPBE), the mean absolute error was 0.41 eV (46% of the mean size) in rev-vdW-DF2, 0.50 (55%) in r²SCAN+rVV10, 0.35 (39%) in optB88-vdW and 0.16 (18%) in RPBE. On average rev-vdW-DF2 put the 7 from the gas 0.56 eV (77%) too low, the 5 splittings on the surface 0.29 eV (31%) too low and the 3 recombinations 0.28 eV (22%) too high. In rev-vdW-DF2, 29 differences between them of over 0.2 eV (0.87 on average) were 58% off, and 86% had the right sign. So rev-vdW-DF2 missed our pass mark (0.2 eV and 25%, with differences under 50% off and 85% right in sign). RPBE met it. Trends between faces are barely tested. No measured case had a halogen, a precursor or a large ligand, or was on Mo or a silicide.", "A random 162 steps were searched again on PET-MAD alone, about three times as hard and from another seed. In rev-vdW-DF2 its top was over 0.1 eV lower (about 14% of a typical barrier) in 24, and that much higher in 11. Only 10 of the lower ones were converged saddles that lead to the products, and those were at most 0.5 eV lower.", "As a test of the program alone, VASP made r²SCAN+rVV10 single points on the same structures for 1099 steps of smaller fragments without spin. Its barriers differed from our DFT code's by a mean 0.004 eV (0.6% of their mean size), and by at most 0.03."], "outcome": "The top is a saddle that was converged on DFT's forces, with a negative curvature along its mode. DFT relaxations from its two sides gave the structures before and after it. Those could stop at 0.05 eV/Å, so either may be a shelf and no true minimum.", "top_above_the_reactants_eV": {"rev-vdW-DF2": 0.88, "r²SCAN+rVV10": 0.99, "optB88-vdW": 0.99, "RPBE": 1.08, "range": "0.20 eV, 20% of their mean size (0.11 eV without RPBE)"}, "reaction_energy_eV": {"rev-vdW-DF2": -0.14, "r²SCAN+rVV10": -0.11, "optB88-vdW": -0.01, "RPBE": 0.13, "range": "0.27 eV, of values near zero (0.13 eV without RPBE)", "signs": "differ, but only by RPBE's"}, "rates": {"about": "By transition-state theory, at kT/h over the highest in free energy of the top and the two sides, with no tunnelling, diffusion or count of equivalent paths. Where two fragments meet, a constant is per site, and is to be multiplied by both coverages. The adsorbate's atoms vibrate harmonically on a rigid slab, with imaginary modes and those under 50 cm⁻¹ raised to that, which understates the entropy of what is loosely bound.", "°C": [200, 300, 400], "forward": {"rev-vdW-DF2_zero_point_change_to_the_top_eV": -0.17, "rev-vdW-DF2_prefactor_over_the_top_at_300_°C_per_s": "7.6e+12", "log10_rate_constant_per_s": {"rev-vdW-DF2": [5.2, 6.6, 7.6], "r²SCAN+rVV10": [4.1, 5.7, 6.8], "optB88-vdW": [4.1, 5.7, 6.8], "RPBE": [3.1, 4.9, 6.1], "range": [2.1, 1.7, 1.5], "range_without_RPBE": [1.1, 0.9, 0.8]}}, "backward": {"rev-vdW-DF2_zero_point_change_to_the_top_eV": 0.01, "rev-vdW-DF2_prefactor_over_the_top_at_300_°C_per_s": "1.1e+13", "log10_rate_constant_per_s": {"rev-vdW-DF2": [2.0, 4.0, 5.4], "r²SCAN+rVV10": [1.2, 3.3, 4.8], "optB88-vdW": [2.3, 4.2, 5.5], "RPBE": [2.7, 4.6, 5.9], "range": [1.5, 1.3, 1.1], "range_without_RPBE": [1.1, 0.9, 0.7]}}}, "in_rev-vdW-DF2": {"apart": {"CH3N(CH3)CHCN(CH3)CH3*": "N to 1 Co (×2); C to 3 Co; C to 1 Co", "CH3N(CH2)CHCN(CH3)CH3*": "C to 2 Co; N to 1 Co (×2); C to 1 Co; C to 3 Co", "H*": "H to 3 Co"}, "along_the_path": {"before": {"eV_against_the_top_on_the_structures_mesh": -0.87, "parting_C14–H17_Å": 1.1, "bonded": "N to 1 Co (×2); C to 3 Co; C to 1 Co"}, "top": {"eV_against_the_top_on_the_structures_mesh": 0.0, "parting_C14–H17_Å": 1.5, "bonded": "N to 1 Co (×2); C to 3 Co; C to 1 Co (×2); H to 1 Co"}, "after": {"eV_against_the_top_on_the_structures_mesh": -0.84, "parting_C14–H17_Å": 2.55, "bonded": "N to 1 Co (×2); C to 3 Co; C to 1 Co; C to 2 Co; H to 3 Co"}}, "at_the_top": {"bonds_to_the_slab_Å": {"N5–Co(s)": [2.07], "C10–Co(s)": [1.94, 2.1, 2.29], "C11–Co(s)": [2.05], "N13–Co(s)": [2.06], "C14–Co(s)": [2.11], "H17–Co(s)": [1.53]}, "own_bonds_Å": {"C1–N5": 1.48, "N5–C6": 1.48, "N5–C10": 1.46, "C10–C11": 1.42, "C11–N13": 1.46, "N13–C14": 1.48, "N13–C18": 1.49}, "bader_charge_e": -0.66, "bader_charges_e": {"C1": 0.3, "N5": -0.97, "C6": 0.29, "C10": -0.04, "C11": 0.15, "N13": -0.94, "C14": 0.14, "C18": 0.28}, "work_function_eV": {"clean": 5.21, "with_it": 3.45}, "d_band_centre_of_the_bonded_atoms_when_clean_eV": -1.39, "moment_of_the_cell_μB": {"clean": 106.89, "with_it": 104.76}, "largest_move_of_a_slab_atom_Å": 0.1, "wavenumbers_cm-1": "969i 95 105 126 146 171 178 193 227 250 272 287 295 319 347 390 427 454 508 540 580 586 776 800 807 880 956 968 998 1021 1070 1100 1130 1134 1138 1198 1207 1214 1242 1361 1368 1378 1391 1408 1413 1422 1426 1430 1431 1441 1889 2823 2868 2881 2886 2927 2932 2959 2964 2992 2998 3008 3031", "structure_Å": "C1 0.00 0.00 2.83; H2 -0.73 -0.58 2.24; H3 -0.46 0.25 3.81; H4 0.91 -0.60 2.98; N5 0.35 1.24 2.11; C6 1.29 2.01 2.94; H7 0.85 2.24 3.93; H8 1.57 2.95 2.43; H9 2.20 1.41 3.08; C10 -0.81 1.93 1.57; C11 -1.08 3.25 2.01; H12 -0.47 3.73 2.79; N13 -2.45 3.76 1.99; C14 -2.39 5.23 2.09; H15 -1.83 5.51 3.01; H16 -3.41 5.64 2.20; H17 -1.46 6.18 1.41; C18 -3.28 3.17 3.08; H19 -4.31 3.56 2.99; H20 -3.30 2.08 2.95; H21 -2.86 3.44 4.06; Co(s) 0.74 1.16 0.08; Co(s) -1.80 1.17 0.08; Co(s) -0.47 3.36 0.06; Co(s) -3.03 3.36 0.06; Co(s) -1.82 5.54 0.08"}}, "run_times": ["a search for a fragment's poses with the learned potential PET-MAD (85 atoms): 655 s on 16 vCPUs (AMD EPYC).", "a search for a step's saddles with the learned potential PET-MAD (85 atoms): 1,099 s on 16 vCPUs (AMD EPYC).", "rev-vdW-DF2 search for a saddle and its ends in our DFT code, with the learned potential PET-MAD choosing the steps (85 atoms): 1,177 s on 16 vCPUs (AMD EPYC).", "rev-vdW-DF2 relaxation of a slab in our DFT code (64 atoms): 82 s on 16 vCPUs (Intel Xeon).", "rev-vdW-DF2 single point on a slab in our DFT code, with a search for lower electronic states, 3 runs (64 to 85 atoms): 138 to 294 s each on 16 vCPUs (AMD EPYC, Intel Xeon).", "r²SCAN+rVV10 single point on a slab in our DFT code, with a search for lower electronic states, 2 runs (64 to 85 atoms): 241 to 272 s each on 16 vCPUs (AMD EPYC).", "optB88-vdW single point on a slab in our DFT code, with a search for lower electronic states, 2 runs (64 to 85 atoms): 277 to 433 s each on 16 vCPUs (Intel Xeon).", "RPBE single point on a slab in our DFT code, with a search for lower electronic states, 2 runs (64 to 85 atoms): 124 to 159 s each on 16 vCPUs (AMD EPYC).", "searches for saddles and their ends with a learned potential, and not DFT (85 atoms): 14 s on one shared H100.", "rev-vdW-DF2 force constants of an adsorbate by finite differences in our DFT code, 4 runs (85 atoms): 500 to 1,183 s each on 16 vCPUs (AMD EPYC, Intel Xeon)."]}